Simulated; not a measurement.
{"formula": "Ba3Ca2", "space_group": "Cmcm", "property": "magnetic moments under pressure", "method": {"name": "r²SCAN, from cells of slightly less and more volume with the shape and atoms relaxed, at 0 K", "program": "dft", "known_error": "In our tests of r²SCAN on three strongly magnetic metals, the net moment's fall with pressure was within 12% of the measured one in two of them, but three times too small in YFe₂, and in 29 crystals whose d ln m/d ln V was 1 or more, another meta-GGA found no magnetic order in half, and typically differed by a factor of two in the rest."}, "caution": "The crystal's structure or ground state is in some doubt; see the notes after the results.", "structure": {"cell": {"a": 21.686, "b": 7.525, "c": 6.908}, "sites": [["Ba", "4c", 0, 0.1704, 0.25], ["Ba", "8g", 0.1965, 0.1737, 0.25], ["Ca", "8g", 0.0975, 0.6569, 0.25]], "relaxed_in": "r²SCAN", "starting_structure": "a calculated one from the Alexandria database"}, "values": {"log_moment_slope_with_log_volume": -0.1, "hydrostatic_bulk_modulus_GPa": 10.7}, "ground_state": {"method": "r²SCAN", "program": "dft", "energy_above_hull_meV_per_atom": 0, "magnetic_order": "ferromagnetic"}, "notes_on_the_results": {"notes": ["With 2% less and more volume (steps of 0.02 in ln V), and the shape and atoms relaxed, in the same magnetic order, the pressure changes by +0.22 and −0.21 GPa, which is a bulk modulus of 10.7 GPa. Each 1% of volume changes a by 0.36%, b by 0.25% and c by 0.39%.", "The integral of the spin density's size, which is 0.65 μB per atom, changes by +0.18% when squeezed and by −0.23% when stretched, so d ln m/d ln V is −0.10. The net moment changes by +0.001 and −0.002 μB per formula unit.", "The remaining notes are on the crystal's structure and ground state.", "DFT often gives a metal weak moments that the real one lacks, so this one's may not be real."]}, "run_times": {"this_property": ["r²SCAN relaxation in a fixed cell, 8 runs (10 atoms, 200 k-points, spin-polarised): from 33 s (2 steps) to 65 s (3 steps) on 16 vCPUs, summing to 7.0 min."]}}